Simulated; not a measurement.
{"formula": "LuInO3", "space_group": "P6_3cm", "property": "Bader charges", "method": {"name": "r²SCAN, with Bader's analysis of the density", "program": "our DFT code", "known_error": "In our tests on over 100 crystals, our DFT code's and VASP's mean charges of an element differed by 0.01 e in the median, and by about 0.3 e at most, in perchlorates, where our DFT code's match a calculation with all the electrons."}, "notes": ["Sites are numbered by element in the order of the structure's list, and are given only where an element's atoms differ by 0.05 e or more.", "A Bader charge is not an oxidation state: in a salt it's usually smaller, and in an alloy it also counts how the atoms share the space.", "Our own script averages the atoms' charges, and gives any maximum of the density on a bond between two like atoms of a non-metal or metalloid to those atoms.", "The remaining notes are on the crystal's structure and ground state.", "The gap of an oxide of Zn, Cd, In or tetravalent Sn in r²SCAN is often half the real one."], "caution": "The crystal's structure or ground state is in some doubt; see the notes after the results.", "values": {"mean_charges_e": {"Lu": 2.23, "In": 1.9, "O": -1.38}, "charges_of_unlike_sites_e": {"O1": -1.34, "O2": -1.34, "O3": -1.4, "O4": -1.4}, "mean_basin_volumes_Å3": {"Lu": 12.0, "In": 13.3, "O": 14.1}}, "structure": {"cell": {"a": 6.202, "c": 12.189}, "sites": [["Lu", "2a", 0, 0, 0], ["Lu", "4b", "1/3", "2/3", 0.0359], ["In", "6c", 0.3333, 0, 0.2699], ["O", "2a", 0, 0, 0.3065], ["O", "4b", "1/3", "2/3", 0.2372], ["O", "6c", 0.3027, 0, 0.0972], ["O", "6c", 0.367, 0, 0.4402]], "relaxed_in": "r²SCAN", "starting_structure": "a calculated one from the Alexandria database"}, "ground_state": {"method": "r²SCAN", "program": "our DFT code", "energy_above_hull_meV_per_atom": 33, "magnetic_order": "none"}, "notes_on_the_results": {"notes": ["The remaining notes are on the crystal's structure and ground state.", "Learned potentials relaxed some other structures of this formula and put them higher, and DFT didn't calculate them, so one may still be lower."]}, "run_times": {"this_property": ["Our DFT code, r²SCAN single point with Bader charges (30 atoms, 108 k-points): 58 s on 4 vCPUs (AMD EPYC)."]}}